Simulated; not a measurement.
{"formula": "K3Mg2F7", "space_group": "I4/mmm", "property": "Bader charges", "method": {"name": "r²SCAN, with Bader's analysis of the density", "program": "our DFT code", "known_error": "In our tests on over 100 crystals, our DFT code's and VASP's mean charges of an element differed by 0.01 e in the median, and by about 0.3 e at most, in perchlorates, where our DFT code's match a calculation with all the electrons."}, "notes": ["A Bader charge is not an oxidation state: in a salt it's usually smaller, and in an alloy it also counts how the atoms share the space.", "Our own script averages the atoms' charges, and gives any maximum of the density on a bond between two like atoms of a non-metal or metalloid to those atoms.", "The remaining notes are on the crystal's structure and ground state.", "The gap of a halide in r²SCAN is typically 25 to 35% too narrow, by our tests."], "structure": {"cell": {"a": 3.971, "c": 21.065}, "sites": [["K", "2a", 0, 0, 0], ["K", "4e", 0, 0, 0.186], ["Mg", "4e", 0, 0, 0.4049], ["F", "2b", 0, 0, 0.5], ["F", "4e", 0, 0, 0.3105], ["F", "8g", 0, 0.5, 0.0943]], "relaxed_in": "r²SCAN", "starting_structure": "a calculated one, made by putting other elements into a structure from the Materials Project or the Crystallography Open Database and relaxing it with the learned potential PET-OMat"}, "values": {"mean_charges_e": {"K": 0.89, "Mg": 1.79, "F": -0.89}, "mean_basin_volumes_Å3": {"K": 18.1, "Mg": 4.4, "F": 14.7}}, "ground_state": {"method": "r²SCAN", "program": "our DFT code", "energy_above_hull_meV_per_atom": 0, "magnetic_order": "none"}, "run_times": {"this_property": ["Our DFT code, r²SCAN single point with Bader charges (12 atoms, 256 k-points): 14 s on 4 vCPUs (Intel Xeon)."]}}